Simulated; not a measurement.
{"formula": "ScCrS3", "space_group": "R-3", "property": "surface energy and band edges", "of": {"face": "(0 0 0 1)", "termination": "Sc, with 3 S at 1.23 Å beneath it as cut"}, "method": {"name": "r²SCAN on a slab, with HSE06 for the band edges that are marked so", "program": "dft", "known_error": "Magnets with a gap are untested, and on ten faces of other crystals ionisation energies were on average 0.8 eV too low in r²SCAN and 0.4 eV off in HSE06, and up to 1.7 and 1.1 too low."}, "notes": ["The slab was started in the crystal's magnetic order, and no other was tried at the face.", "The band edges are the crystal's own, and leave out the face's states in the gap.", "The moments are sizes, for each element's outermost atoms, however deep those lie. Each is within a sphere whose radius is about 0.4 of its atom's shortest bond, so a change in that bond at the face changes the value by that alone.", "The cut breaks 17.7 Sc–S (2.60 Å) bonds per nm², for the two new faces together.", "The slab's atoms weren't shaken in DFT, so any distortion that orders the orbitals at the face may have been missed. In our tests with a U on six faces whose ions have a choice of orbitals, shaking lowered two surface energies, by 12 and 23%.", "The slab is bare and stoichiometric. A learned potential (PET-OMat) chose its cut and starting positions, from which r²SCAN relaxed it, with its middle held. A reconstruction may have been missed.", "The remaining notes are on the crystal's structure and ground state.", "r²SCAN can choose the wrong magnetic order, or give one to a crystal that really has none."], "caution": "Some of these results are doubtful; see the notes after them.", "values": {"surface_energy_J_per_m2": 0.32, "ionisation_energy_eV": 7.37, "electron_affinity_eV": 6.21, "ionisation_energy_hse06_eV": 7.77, "electron_affinity_hse06_eV": 6.03, "gap_at_face_eV": 0.7, "filled_surface_states_above_valence_top_eV": 0.47, "tensile_surface_stress_averaged_over_directions_N_per_m": 1.3, "outer_atoms_move_out_from_slab_middle_A": {"Sc": -1.95}, "moment_within_spheres_of_topmost_atoms_μB": {"Cr": 2.7}, "their_moment_within_spheres_in_the_crystal_μB": {"Cr": 2.75}}, "structure": {"cell": {"a": 6.248, "c": 16.925}, "sites": [["Sc", "6c", 0, 0, 0.1516], ["Cr", "6c", 0, 0, 0.3406], ["S", "18f", 0.0159, 0.3644, 0.921]], "relaxed_in": "r²SCAN", "starting_structure": "a calculated one from the Alexandria database", "slab": {"atoms": 30, "thickness_A": 16.9, "surface_cell": {"a": 6.25, "b": 6.25, "gamma": 120.0}}}, "ground_state": {"method": "r²SCAN", "program": "dft", "energy_above_hull_meV_per_atom": 61, "magnetic_order": "ferromagnetic", "kind_of_order_is_decided_in_this_method": false}, "notes_on_the_results": {"notes": ["Relaxing moves Sc atoms by up to 1.9 Å, so the values are of a face that has rearranged, and may no longer end as it was cut.", "The surface energy isn't converged with thickness, or else the two slabs' spins or orbitals are in different states: a thinner slab gives 0.21 J/m².", "Another cut of this face gives 0.36 J/m².", "The remaining notes are on the crystal's structure and ground state.", "The magnetic order is undecided, since the lowest states are too close to rank with confidence.", "The gap depends on the order: in r²SCAN and on the same k-points, another state, with opposed spins and no net moment, has a gap that is 0.22 eV wider.", "Without a U, the gap in r²SCAN of a compound with moments on an open d shell can be several times too narrow."]}, "run_times": {"this_property": ["The learned potential PET-OMat, first guess at the structure, which DFT may not use (10 atoms): 9 s on 4 vCPUs (AMD EPYC).", "The learned potential PET-OMat, screening and relaxations of candidate slabs (at most 96 atoms, 14 faces): 2.8 min on 16 vCPUs (Intel Xeon).", "r²SCAN relaxation in a fixed cell, 4 runs (9 k-points, spin-polarised, cell with vacuum): from 10 s (20 atoms, 4 steps) to 36 s (30 atoms, 5 steps) on 16 vCPUs, summing to 70 s.", "r²SCAN single point, 6 runs (spin-polarised): from 17 s (20 atoms, 16 k-points, cell with vacuum) to 50 s (10 atoms, 150 k-points) on 4 vCPUs, summing to 3.7 min.", "r²SCAN single point, 2 runs (30 atoms, 25 k-points, spin-polarised, cell with vacuum): 11 s each on 16 vCPUs (AMD EPYC).", "r²SCAN single point with band energies, 2 runs (30 atoms, 25 k-points, bands at 8 k-points, spin-polarised, cell with vacuum): 17 to 21 s each on 16 vCPUs (AMD EPYC).", "r²SCAN single point with band energies (10 atoms, 50 k-points, bands at 1 k-point, spin-polarised): 9 s on 4 vCPUs (Intel Xeon).", "HSE06 single point with band energies (10 atoms, 50 k-points, bands at 4 k-points, spin-polarised): 33 s on 16 vCPUs (AMD EPYC).", "HSE06 single point, 2 runs (20 atoms, 9 k-points, spin-polarised, cell with vacuum): 60 s to 1.9 min each on 16 vCPUs.", "Together these used 2.5 vCPU-hours.", "These runs were for 2 cuts of its faces together."]}}